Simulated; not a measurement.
{"formula": "S", "space_group": "R-3", "property": "relaxed structure and ground state", "method": {"name": "SCAN", "program": "VASP 6.6.1", "in_general": "The crystal is relaxed with density functional theory in VASP, a plane-wave PAW code, using SCAN, a meta-GGA functional, with spin. DFT starts from a learned potential's guess (PET-MAD or PET-OMat) where that lies near the starting structure, and from the starting structure too where the guess goes far. A few collinear magnetic orders are tried wherever a moment survives, and the relaxation keeps the starting symmetry unless such an order lowers it. All this is at 0 K, for perfectly ordered crystals, without zero-point energy, spin–orbit coupling, a Hubbard U or long-range dispersion forces. VASP gives the energies, forces and stresses, and our own optimiser moves the atoms and the cell, with the stress corrected for the finite cutoff."}, "values": {"volume_Å3_per_atom": 24.45, "density_g_per_cm3": 2.18, "formation_energy_eV_per_atom": 0.044, "band_gap_eV": 2.36, "least_direct_gap_eV": 2.46, "magnetic_order": "none"}, "structure": {"cell": {"a": 10.825, "c": 4.337}, "sites": [["S", "18f", 0.0418, 0.1895, 0.1023]], "relaxed_in": "SCAN", "starting_structure": "a measured one from the Crystallography Open Database", "before_relaxation": {"space_group": "R-3", "cell": {"a": 10.818, "c": 4.28}, "sites": [["S", "18f", 0.0428, 0.1882, 0.1055]]}}, "measured": ["Measured at an unlisted temperature: a = 10.818 Å and c = 4.280 Å (Donohue et al., Journal of the American Chemical Society, 1961; COD 9012311). The relaxed volume is 1.5% larger. In the measured cell, the relaxed fractional coordinates put every atom within 0.03 Å of its measured place."], "notes_on_the_results": {"notes": ["Relaxed S: space group R-3, 6 atoms in the primitive cell, 24.45 Å³ per atom, 2.18 g/cm³", "Neighbours: S has 2 S at 2.07 Å (103° apart).", "The strongest bonds, judged by their lengths, form separate S₆ groups, and the shortest contact between those is S–S at 3.48 Å.", "Formation energy: 0.044 eV per atom, from orthorhombic S₈ (space group Fddd).", "Magnetism: no moments survive from a start with parallel spins.", "Band gap (SCAN): 2.36 eV, indirect, from the zone-boundary point k = (0, 1, 0.5) to a point near k = (0.51, −0.44, 0.15). The least direct gap is 2.46 eV, at the zone-boundary point k = (0, 1, 0.5). Here k is in the reciprocal axes of the conventional cell."]}, "run_times": {"this_calculation": ["VASP, SCAN single point (6 atoms, 54 k-points, spin-polarised, light settings): 38 s on 4 vCPUs (AMD EPYC).", "The learned potential PET-OMat, finite-difference Hessian to precondition DFT's relaxation, 2 runs (6 atoms): 8 to 11 s each on 4 vCPUs (Intel Xeon).", "VASP, SCAN relaxation (6 atoms, 54 k-points, 9 steps): 4.5 min on 4 vCPUs (AMD EPYC).", "VASP, SCAN relaxation (6 atoms, 160 k-points, 4 steps): 1.8 min on 16 vCPUs (AMD EPYC).", "VASP, SCAN single point with band energies (6 atoms, 112 k-points, bands at 120 k-points): 3.4 min on 4 vCPUs (AMD EPYC).", "Together these used 63 vCPU-minutes."]}}